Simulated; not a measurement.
{"formula": "NaPt2Ga2", "space_group": "P4/mbm", "property": "Bader charges", "method": {"name": "r²SCAN, with Bader's analysis of the density", "program": "our DFT code", "known_error": "In our tests on over 100 crystals, our DFT code's and VASP's mean charges of an element differed by 0.01 e in the median, and by about 0.3 e at most, in perchlorates, where our DFT code's match a calculation with all the electrons."}, "notes": ["A Bader charge is not an oxidation state: in a salt it's usually smaller, and in an alloy it also counts how the atoms share the space.", "Our own script averages the atoms' charges, and gives any maximum of the density on a bond between two like atoms of a non-metal or metalloid to those atoms.", "Electrons between the atoms, as in an electride, count as an atom's unless the density has a maximum there.", "The values leave out spin–orbit coupling."], "values": {"mean_charges_e": {"Na": 0.81, "Pt": -1.05, "Ga": 0.65}, "mean_basin_volumes_Å3": {"Na": 8.5, "Pt": 23.4, "Ga": 12.7}}, "structure": {"cell": {"a": 7.634, "c": 2.768}, "sites": [["Na", "2a", 0, 0, 0], ["Pt", "4h", 0.1658, 0.6658, 0.5], ["Ga", "4g", 0.3684, 0.8684, 0]], "relaxed_in": "r²SCAN", "starting_structure": "a calculated one from the Alexandria database"}, "ground_state": {"method": "r²SCAN", "program": "our DFT code", "energy_above_hull_meV_per_atom": 0, "magnetic_order": "none"}, "run_times": {"this_property": ["Our DFT code, r²SCAN single point with Bader charges (10 atoms, 550 k-points): 13 s on 4 vCPUs (AMD EPYC)."]}}